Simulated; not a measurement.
{"formula": "Cd2ZnSe2S", "space_group": "Cmc2_1", "property": "band gap", "method": {"name": "HSE06, without phonons or spin–orbit coupling, but for the values that name the coupling", "program": "dft", "known_error": "In our tests on 150 semiconductors to which it gave 1 to 4 eV, HSE06 missed the measured gap by 0.3 eV on average, and was up to about 1 eV too narrow in ionic ones."}, "notes": ["In our tests on 16 gaps under 4 eV, HSE06 with the coupling was 0.2 eV narrower than measured on average, and it can be 1 eV narrower in an ionic crystal."], "structure": {"cell": {"a": 12.505, "b": 7.166, "c": 6.708}, "sites": [["Cd", "8b", 0.1588, 0.1754, 0], ["Zn", "4a", 0, 0.3515, 0.4833], ["Se", "8b", 0.1557, 0.1793, 0.6059], ["S", "4a", 0, 0.3563, 0.1348]], "relaxed_in": "r²SCAN+rVV10", "starting_structure": "a calculated one from the Alexandria database"}, "values": {"band_gap_eV": 2.03, "gap_type": "direct", "valence_top_at": "Γ", "conduction_bottom_at": "Γ", "least_direct_gap_eV": 2.03, "band_gap_with_spin_orbit_eV": 1.97}, "ground_state": {"method": "r²SCAN+rVV10", "program": "dft", "energy_above_hull_meV_per_atom": 22, "band_gap_eV": 1.47, "magnetic_order": "none"}, "notes_on_the_results": {"notes": ["The gap with spin–orbit coupling is HSE06's, less the 0.06 eV that the coupling takes from the gap in r²SCAN on this structure."]}, "run_times": {"this_property": ["HSE06 single point (12 atoms, 64 k-points): 32 s on 16 vCPUs (AMD EPYC).", "r²SCAN single point, 2 runs (12 atoms): 9 s (36 k-points) and 20 s (128 k-points) on 4 vCPUs (AMD EPYC).", "r²SCAN single point with band energies, 3 runs (12 atoms, 36 k-points): from 10 s (bands at 4 k-points) to 27 s (bands at 57 k-points) on 4 vCPUs (AMD EPYC), summing to 47 s.", "r²SCAN+SOC single point with band energies (12 atoms, 36 k-points, with a search for the band edges over many further k-points): 75 s on 16 vCPUs (AMD EPYC).", "Together these used 34 vCPU-minutes.", "Of these, the runs added for a study of the band edges with spin–orbit coupling (methods run: r²SCAN, r²SCAN+SOC) used 25 vCPU-minutes.", "A calculation may also rest on runs that weren't added for it."]}}